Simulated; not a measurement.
{"material": "amorphous Ga₂Si₂O₇ on monolayer WSe₂", "family": "amorphous insulators on monolayer channels", "design": {"channel": "WSe2", "host": "Ga", "guest": "Si", "share": 0.5, "nitrogen": 0}, "what": "one cell of amorphous Ga₂Si₂O₇", "formula": "Ga22O77Si22", "method": "Quenched from the melt with the learned potential PET-MAD, which also gave the vibrations, and relaxed with its cell in r²SCAN (our DFT code). The gap with vibrations is from one snapshot, so its difference from the gap at rest is noisy. A gap is at Γ. It passes over one filled level for every 20 anions, and up to as many empty ones that are spread over fewer than ten atoms. The optical permittivity is from r²SCAN in VASP.", "check_against_measurements": {"summary": "This method failed its check, against 20 barriers for holes by photoemission on MoS₂ and WS₂ of one or more layers. A change of insulator was 1.31 eV off (root mean square), where 0.5 was allowed and predicting no change gives 1.28. The values were 1.0 eV off, and the worst, one each of TiO₂ and ZnO, 2.5 eV. Three changes of channel on silica were 0.95 eV off, against 0.57. Six conduction edges by internal photoemission were from 0.4 eV too low to 1.4 eV too high. These figures are from before hydrogen was tethered to the anions in the melt. The channel's gap, which the barrier for electrons subtracts, is unchecked, as are the density, the permittivity and the bonds.", "properties": {}}, "caveats": ["By our own rule, a cell is partly crystallised if its cations' strongest Bragg peak is over half a perfect crystal's. Glassy ones have 0.15 to 0.4 of it, and some lie between.", "The hybrid's gaps of these glasses can miss those of real films by about 2 eV either way. Silica's is 9.9 eV against a measured 8.9 (Afanas'ev and Stesmans, 2000)."], "quench_ps": 14.1, "partly_crystallised": false, "density_g_cm3": 3.264, "optical_permittivity_zz": 2.507, "gap_ev": {"r2scan": 3.738, "hse06": 4.945, "dielectric_dependent_pbe0": 7.257, "dielectric_dependent_pbe0_with_vibrations": 6.892}, "cations": {"Ga": {"anions_around": 4.182, "median_bond_angstrom": 1.864}, "Si": {"anions_around": 4.0, "median_bond_angstrom": 1.624}}, "largest_force_left_ev_angstrom": 0.037, "structure_from_learned_potential": {"lattice_angstrom": [[11.984, 0.0, 0.0], [0.0, 11.984, 0.0], [0.0, 0.0, 11.984]], "sites_fractional": [["O", 0.7163, 0.1748, 0.8044], ["O", 0.3139, 0.4654, 0.2116], ["O", 0.43, 0.3995, 0.8582], ["O", 0.1773, 0.3344, 0.5441], ["O", 0.6688, 0.3278, 0.638], ["O", 0.6188, 0.6635, 0.2003], ["O", 0.2033, 0.2293, 0.3522], ["Si", 0.9959, 0.0099, 0.9216], ["O", 0.7915, 0.2472, 0.9929], ["O", 0.747, 0.0407, 0.1114], ["O", 0.5138, 0.6842, 0.4041], ["O", 0.5126, 0.8766, 0.6971], ["O", 0.8495, 0.5049, 0.2793], ["O", 0.5114, 0.1248, 0.3968], ["Ga", 0.149, 0.4526, 0.6496], ["O", 0.7205, 0.7003, 0.3984], ["Si", 0.7232, 0.8335, 0.3796], ["Ga", 0.6081, 0.9408, 0.5993], ["O", 0.1091, 0.0853, 0.8826], ["Si", 0.0519, 0.9795, 0.1632], ["O", 0.4917, 0.5633, 0.7202], ["Si", 0.324, 0.6725, 0.9251], ["Si", 0.3895, 0.087, 0.095], ["Ga", 0.8813, 0.8925, 0.5781], ["Si", 0.8289, 0.4321, 0.1712], ["O", 0.0154, 0.1982, 0.4629], ["Ga", 0.0918, 0.2292, 0.7968], ["O", 0.151, 0.5955, 0.5821], ["O", 0.0648, 0.1592, 0.6688], ["Ga", 0.9312, 0.4787, 0.4015], ["Ga", 0.9584, 0.4309, 0.7989], ["Ga", 0.7111, 0.1874, 0.6559], ["O", 0.3116, 0.435, 0.672], ["O", 0.9786, 0.4828, 0.6543], ["Si", 0.9596, 0.741, 0.3903], ["O", 0.1205, 0.8682, 0.1338], ["Ga", 0.2073, 0.7232, 0.652], ["O", 0.7054, 0.4657, 0.1223], ["O", 0.6265, 0.7102, 0.6004], ["O", 0.6423, 0.7293, 0.8148], ["Si", 0.1105, 0.2911, 0.4298], ["O", 0.2088, 0.0119, 0.3871], ["Ga", 0.3544, 0.9159, 0.6655], ["O", 0.8235, 0.2974, 0.2053], ["O", 0.9009, 0.5473, 0.8749], ["Ga", 0.0802, 0.7568, 0.8892], ["O", 0.3567, 0.446, 0.4304], ["O", 0.0556, 0.3985, 0.3736], ["O", 0.8936, 0.0769, 0.8692], ["Si", 0.4748, 0.1187, 0.5274], ["Ga", 0.3788, 0.279, 0.9206], ["O", 0.4406, 0.2981, 0.2929], ["Ga", 0.0702, 0.7286, 0.158], ["Ga", 0.6262, 0.941, 0.1149], ["O", 0.4896, 0.9997, 0.1075], ["O", 0.7161, 0.8843, 0.2533], ["O", 0.7996, 0.6478, 0.0561], ["O", 0.3329, 0.1043, 0.2176], ["Si", 0.6791, 0.5966, 0.0981], ["O", 0.1121, 0.3832, 0.7907], ["O", 0.0128, 0.6743, 0.0133], ["Ga", 0.8211, 0.0068, 0.2453], ["Si", 0.2981, 0.5936, 0.1682], ["O", 0.4284, 0.2062, 0.0378], ["O", 0.4463, 0.7348, 0.8998], ["O", 0.2978, 0.9904, 0.7875], ["O", 0.5951, 0.0961, 0.5986], ["Si", 0.5512, 0.2259, 0.316], ["Ga", 0.9954, 0.6341, 0.6235], ["O", 0.9854, 0.023, 0.0533], ["O", 0.5133, 0.4995, 0.2838], ["O", 0.9954, 0.9918, 0.5499], ["O", 0.5957, 0.6105, 0.9932], ["O", 0.2643, 0.2041, 0.8503], ["Si", 0.4021, 0.425, 0.3064], ["O", 0.8011, 0.1069, 0.3535], ["O", 0.4068, 0.0068, 0.5515], ["Ga", 0.69, 0.3872, 0.5072], ["O", 0.226, 0.7625, 0.9269], ["Si", 0.5099, 0.6336, 0.2775], ["O", 0.0823, 0.7021, 0.7459], ["O", 0.1747, 0.6309, 0.1955], ["Si", 0.9754, 0.1303, 0.5744], ["O", 0.0054, 0.8864, 0.8762], ["O", 0.6497, 0.295, 0.3837], ["O", 0.928, 0.2806, 0.8277], ["Si", 0.908, 0.5828, 0.0052], ["O", 0.0648, 0.7957, 0.4512], ["Si", 0.5791, 0.7325, 0.9372], ["O", 0.6436, 0.9038, 0.4571], ["O", 0.8393, 0.3648, 0.4592], ["Ga", 0.3379, 0.3513, 0.5425], ["O", 0.3013, 0.58, 0.8276], ["Si", 0.39, 0.4935, 0.7695], ["O", 0.2085, 0.8738, 0.6022], ["O", 0.3925, 0.6743, 0.2263], ["O", 0.9428, 0.6229, 0.4647], ["O", 0.9227, 0.4674, 0.0771], ["O", 0.3297, 0.5987, 0.0369], ["O", 0.9589, 0.7168, 0.2611], ["O", 0.6252, 0.8305, 0.0131], ["O", 0.7522, 0.9103, 0.6612], ["Ga", 0.1332, 0.928, 0.4832], ["Ga", 0.7266, 0.1968, 0.1156], ["Si", 0.826, 0.1949, 0.8749], ["Ga", 0.7388, 0.7587, 0.7022], ["O", 0.4183, 0.2311, 0.5716], ["Ga", 0.4995, 0.7162, 0.7099], ["O", 0.9589, 0.9526, 0.2557], ["O", 0.883, 0.7457, 0.6477], ["Si", 0.2509, 0.0681, 0.8812], ["O", 0.8589, 0.8414, 0.426], ["O", 0.1223, 0.0882, 0.2006], ["O", 0.6036, 0.1908, 0.1989], ["Si", 0.2196, 0.1066, 0.2922], ["Ga", 0.8043, 0.2534, 0.3574], ["O", 0.6357, 0.521, 0.4916], ["O", 0.3517, 0.7531, 0.6808], ["Si", 0.6229, 0.6491, 0.4777], ["O", 0.2941, 0.0417, 0.0054], ["O", 0.8453, 0.1395, 0.5978]]}, "structure_after_r2scan": {"lattice_angstrom": [[11.919, 0.013, 0.27], [0.013, 11.889, -0.047], [0.27, -0.047, 12.155]], "sites_fractional": [["O", 0.7131, 0.1607, 0.8018], ["O", 0.3144, 0.4637, 0.2149], ["O", 0.4417, 0.3962, 0.8474], ["O", 0.1778, 0.3331, 0.5468], ["O", 0.6766, 0.3292, 0.6424], ["O", 0.6088, 0.6722, 0.1982], ["O", 0.2104, 0.2273, 0.3558], ["Si", 0.0011, 0.019, 0.9291], ["O", 0.7691, 0.2496, 0.9881], ["O", 0.7487, 0.0395, 0.1098], ["O", 0.51, 0.686, 0.408], ["O", 0.5092, 0.878, 0.6927], ["O", 0.8544, 0.5021, 0.2784], ["O", 0.5064, 0.1206, 0.4014], ["Ga", 0.1465, 0.4512, 0.6523], ["O", 0.7186, 0.6947, 0.3923], ["Si", 0.7249, 0.8296, 0.3762], ["Ga", 0.61, 0.9409, 0.5963], ["O", 0.1114, 0.1025, 0.8856], ["Si", 0.0552, 0.9831, 0.1649], ["O", 0.4902, 0.5645, 0.7138], ["Si", 0.3276, 0.6682, 0.9318], ["Si", 0.3929, 0.0886, 0.089], ["Ga", 0.8828, 0.8918, 0.5708], ["Si", 0.827, 0.4351, 0.1704], ["O", 0.0191, 0.1982, 0.4658], ["Ga", 0.0682, 0.2275, 0.7938], ["O", 0.1519, 0.5944, 0.5828], ["O", 0.0569, 0.1523, 0.6693], ["Ga", 0.9329, 0.4754, 0.3975], ["Ga", 0.951, 0.4352, 0.8005], ["Ga", 0.7105, 0.1851, 0.6564], ["O", 0.3087, 0.4377, 0.6747], ["O", 0.9766, 0.4838, 0.6578], ["Si", 0.9623, 0.7365, 0.3895], ["O", 0.1243, 0.871, 0.1314], ["Ga", 0.2076, 0.7222, 0.6517], ["O", 0.7034, 0.4724, 0.1297], ["O", 0.6272, 0.7092, 0.5961], ["O", 0.643, 0.7262, 0.8087], ["Si", 0.1154, 0.2911, 0.4332], ["O", 0.2167, 0.0062, 0.382], ["Ga", 0.3496, 0.9162, 0.6693], ["O", 0.8189, 0.2984, 0.1995], ["O", 0.8982, 0.5542, 0.8781], ["Ga", 0.0858, 0.7596, 0.8898], ["O", 0.3491, 0.453, 0.4318], ["O", 0.0624, 0.3987, 0.3778], ["O", 0.8953, 0.0819, 0.8808], ["Si", 0.4737, 0.1233, 0.5328], ["Ga", 0.398, 0.2742, 0.9143], ["O", 0.4381, 0.2986, 0.3021], ["Ga", 0.072, 0.7305, 0.1538], ["Ga", 0.6286, 0.9399, 0.1065], ["O", 0.4912, 0.9968, 0.0955], ["O", 0.7196, 0.8799, 0.2523], ["O", 0.7993, 0.6545, 0.0617], ["O", 0.3377, 0.1052, 0.2128], ["Si", 0.6763, 0.6025, 0.0998], ["O", 0.1034, 0.3789, 0.7903], ["O", 0.0132, 0.678, 0.0136], ["Ga", 0.8192, 0.0046, 0.2413], ["Si", 0.2983, 0.5923, 0.1717], ["O", 0.4398, 0.2073, 0.0347], ["O", 0.45, 0.7316, 0.899], ["O", 0.2843, 0.9785, 0.7949], ["O", 0.5941, 0.097, 0.597], ["Si", 0.547, 0.2232, 0.3227], ["Ga", 0.9969, 0.6342, 0.6209], ["O", 0.9932, 0.0346, 0.0593], ["O", 0.511, 0.5024, 0.2848], ["O", 0.9998, 0.9886, 0.5436], ["O", 0.601, 0.6099, 0.9926], ["O", 0.2917, 0.2002, 0.8426], ["Si", 0.3991, 0.4272, 0.3095], ["O", 0.8003, 0.1079, 0.3475], ["O", 0.3949, 0.02, 0.5646], ["Ga", 0.6859, 0.3851, 0.5098], ["O", 0.2269, 0.7562, 0.9367], ["Si", 0.5032, 0.6376, 0.2822], ["O", 0.0815, 0.7034, 0.7487], ["O", 0.1709, 0.6268, 0.1896], ["Si", 0.9752, 0.126, 0.5718], ["O", 0.0172, 0.8949, 0.8848], ["O", 0.6448, 0.2931, 0.3877], ["O", 0.9125, 0.2837, 0.8238], ["Si", 0.9078, 0.5881, 0.0065], ["O", 0.0657, 0.7922, 0.449], ["Si", 0.5828, 0.7297, 0.9332], ["O", 0.643, 0.9013, 0.455], ["O", 0.8363, 0.3629, 0.4539], ["Ga", 0.3385, 0.3573, 0.5433], ["O", 0.3039, 0.5721, 0.8396], ["Si", 0.3913, 0.491, 0.7686], ["O", 0.2124, 0.8692, 0.5958], ["O", 0.3831, 0.6747, 0.2386], ["O", 0.9438, 0.6187, 0.4634], ["O", 0.9206, 0.4697, 0.0731], ["O", 0.3431, 0.6007, 0.0443], ["O", 0.9621, 0.7145, 0.2618], ["O", 0.6312, 0.8297, 0.0047], ["O", 0.7512, 0.9094, 0.6551], ["Ga", 0.1406, 0.9222, 0.4793], ["Ga", 0.7226, 0.1967, 0.1175], ["Si", 0.8148, 0.1929, 0.8753], ["Ga", 0.7378, 0.7569, 0.6936], ["O", 0.4316, 0.2462, 0.5705], ["Ga", 0.4966, 0.718, 0.7124], ["O", 0.9573, 0.9512, 0.2534], ["O", 0.886, 0.7462, 0.6429], ["Si", 0.2553, 0.0742, 0.8811], ["O", 0.8584, 0.8361, 0.425], ["O", 0.1245, 0.0899, 0.2081], ["O", 0.6006, 0.1857, 0.2058], ["Si", 0.2246, 0.105, 0.2922], ["Ga", 0.7997, 0.255, 0.3511], ["O", 0.6256, 0.5169, 0.4894], ["O", 0.3467, 0.7528, 0.6927], ["Si", 0.6191, 0.6468, 0.4753], ["O", 0.2943, 0.0488, 0.0046], ["O", 0.8429, 0.1298, 0.5938]]}, "run_times": ["r²SCAN and HSE06 on the channel in our DFT code, 2 runs (3 to 12 atoms): 24 to 45 s each on 16 vCPUs (AMD EPYC, Intel Xeon).", "melt, quench and vibrations of the glass with PET-MAD, 6 runs (121 atoms): 2,472 to 2,570 s each on 4 vCPUs (AMD EPYC).", "r²SCAN relaxation of the glass in our DFT code, 6 runs (121 atoms): 271 to 536 s each on 16 vCPUs (AMD EPYC, Intel Xeon).", "levels of the glass in our DFT code, once with HSE06 and twice with dielectric-dependent PBE0, 6 runs (121 atoms): 306 to 722 s each on 16 vCPUs (AMD EPYC).", "melt and quench of the film with PET-MAD, 16 runs (155 atoms): 1,133 to 2,859 s each on 4 vCPUs (AMD EPYC, Intel Xeon).", "relaxation of the sheet on the film with PET-MAD and D3, 16 runs (191 atoms): 289 to 915 s each on 4 vCPUs (AMD EPYC, Intel Xeon).", "r²SCAN+rVV10 relaxation of the stack in our DFT code, 16 runs (191 atoms): 80 to 355 s each on 16 vCPUs (AMD EPYC, Intel Xeon)."]}